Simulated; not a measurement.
{"series": "Molecular crystals with Ge bonded to Br, and no metal", "what_changes": "the molecule", "about": "These values are gathered from the members' own records, and the series may have further members that aren't given here. A pair of members is compared in the methods that have both. The methods disagree on it if two put it in opposite orders, each by more than any stated margin, and it's otherwise too close to tell if one is within that margin. Signs are counted likewise. A percentage is null where the mean size is within the margin. Agreement between methods doesn't show that they're right.", "quantities": [{"quantity": "the static energy of sublimation, in kJ/mol", "methods_and_checks": ["Plane-wave PAW DFT in VASP 6.6.1, at 520 eV, without spin–orbit coupling. rev-vdW-DF2 relaxed the crystal, with its cell and in its starting symmetry unless a mode at Γ proved clearly unstable, and the free molecule. r²SCAN-D4, r²SCAN+rVV10 and, in all but the dearest crystals, PBE0-D4 are single points on those structures. The compound is taken to stay this crystal and to evaporate whole: melting, other crystal forms, the loss of a ligand and decomposition weren't calculated, so a value doesn't show that it can be sublimed. In a check against measurements, rev-vdW-DF2 met our marks for enthalpies and temperatures, but missed our mark for changes between like compounds. They're mostly halides, carbonyls, cyclopentadienyls and β-diketonates, with no amide or alkoxide. Some vibrations, single points and gases' shapes were redone after its first scores. On 69 measured crystals the enthalpy's mean error was 13% in rev-vdW-DF2, 13% in r²SCAN-D4, 19% in r²SCAN+rVV10 and 11% in PBE0-D4, with biases of +8%, +3%, +17% and +3%. Part of that is the measurements', as two of one compound differ by 13% on average, in the 39 that have several. In rev-vdW-DF2 the change between 92 like pairs was off by 14 kJ/mol (81% of its mean size), with the right sign in 40 of the 53 changes of 10 kJ/mol or more. On 29, the kelvins at which a measured pressure is reached were off by 8%, 12%, 8% and 12%, in that order of methods, and the pressures by a mean 1.0, 1.6, 1.0 and 1.7 powers of ten. For the 16 metal-organics, hypothetical packings included, log10 of the calculated pressure over the measured one averaged +1.2, +1.9, +0.1 and +2.4, and 9 M(acac)3's entropies of sublimation were 12 to 20% too high, which r²SCAN+rVV10's high enthalpies offset. Hypothetical packings were off by 24% in 25 enthalpies and 15% in 6 temperatures, in rev-vdW-DF2. The worst temperature, ZrBr4's, was off by -44%."], "members": [{"member": "GeBr4 ([Br][Ge]([Br])([Br])[Br]) in P2_1/c, COD 8102926", "note": "A second DFT program, our DFT code, repeated 44 early crystals' static energies on the same structures. It differed by a mean 1.5% in r²SCAN+rVV10, but was always lower in rev-vdW-DF2: by 4 to 7% for compounds with carbon, and by up to 18% for halides.", "rev-vdW-DF2": 64.0, "r²SCAN-D4": 53.7, "r²SCAN+rVV10": 61.7, "PBE0-D4": 70.8}, {"member": "GeBr4 ([Br][Ge]([Br])([Br])[Br]) in Pa-3, COD 8102925", "note": "A second DFT program, our DFT code, repeated 44 early crystals' static energies on the same structures. It differed by a mean 1.5% in r²SCAN+rVV10, but was always lower in rev-vdW-DF2: by 4 to 7% for compounds with carbon, and by up to 18% for halides.", "rev-vdW-DF2": 65.3, "r²SCAN-D4": 54.6, "r²SCAN+rVV10": 62.8, "PBE0-D4": 71.5}], "agreement": {"margin": 2.0, "all methods": {"on_each_member's_sign": {"agree": 2, "disagree": 0}, "on_each_pair's_order": {"agree": 0, "disagree": 0, "too_close_to_tell": 1}}, "r²SCAN-D4 against rev-vdW-DF2": {"on_each_member's_sign": {"agree": 2, "disagree": 0}, "on_each_pair's_order": {"agree": 0, "disagree": 0, "too_close_to_tell": 1}, "mean_difference": -10.5, "mean_absolute_difference_as_percent_of_the_mean_size": 16.2, "mean_absolute_difference_in_changes_between_members_as_percent_of_their_mean_size": null}, "r²SCAN+rVV10 against rev-vdW-DF2": {"on_each_member's_sign": {"agree": 2, "disagree": 0}, "on_each_pair's_order": {"agree": 0, "disagree": 0, "too_close_to_tell": 1}, "mean_difference": -2.4, "mean_absolute_difference_as_percent_of_the_mean_size": 3.7, "mean_absolute_difference_in_changes_between_members_as_percent_of_their_mean_size": null}, "PBE0-D4 against rev-vdW-DF2": {"on_each_member's_sign": {"agree": 2, "disagree": 0}, "on_each_pair's_order": {"agree": 0, "disagree": 0, "too_close_to_tell": 1}, "mean_difference": 6.5, "mean_absolute_difference_as_percent_of_the_mean_size": 10.1, "mean_absolute_difference_in_changes_between_members_as_percent_of_their_mean_size": null}}}, {"quantity": "the temperature at which the crystal's vapour pressure is 133 Pa, in K", "methods_and_checks": ["Plane-wave PAW DFT in VASP 6.6.1, at 520 eV, without spin–orbit coupling. rev-vdW-DF2 relaxed the crystal, with its cell and in its starting symmetry unless a mode at Γ proved clearly unstable, and the free molecule. r²SCAN-D4, r²SCAN+rVV10 and, in all but the dearest crystals, PBE0-D4 are single points on those structures. The compound is taken to stay this crystal and to evaporate whole: melting, other crystal forms, the loss of a ligand and decomposition weren't calculated, so a value doesn't show that it can be sublimed. Every method shares rev-vdW-DF2's harmonic vibrations. The crystal has no thermal expansion or disorder, which overstates the entropy of sublimation and the pressure. The gas is ideal, with one conformer and any mirror image. Above its melting point the real pressure is the liquid's, which is lower. In a check against measurements, rev-vdW-DF2 met our marks for enthalpies and temperatures, but missed our mark for changes between like compounds. They're mostly halides, carbonyls, cyclopentadienyls and β-diketonates, with no amide or alkoxide. Some vibrations, single points and gases' shapes were redone after its first scores. On 69 measured crystals the enthalpy's mean error was 13% in rev-vdW-DF2, 13% in r²SCAN-D4, 19% in r²SCAN+rVV10 and 11% in PBE0-D4, with biases of +8%, +3%, +17% and +3%. Part of that is the measurements', as two of one compound differ by 13% on average, in the 39 that have several. In rev-vdW-DF2 the change between 92 like pairs was off by 14 kJ/mol (81% of its mean size), with the right sign in 40 of the 53 changes of 10 kJ/mol or more. On 29, the kelvins at which a measured pressure is reached were off by 8%, 12%, 8% and 12%, in that order of methods, and the pressures by a mean 1.0, 1.6, 1.0 and 1.7 powers of ten. For the 16 metal-organics, hypothetical packings included, log10 of the calculated pressure over the measured one averaged +1.2, +1.9, +0.1 and +2.4, and 9 M(acac)3's entropies of sublimation were 12 to 20% too high, which r²SCAN+rVV10's high enthalpies offset. Hypothetical packings were off by 24% in 25 enthalpies and 15% in 6 temperatures, in rev-vdW-DF2. The worst temperature, ZrBr4's, was off by -44%."], "members": [{"member": "GeBr4 ([Br][Ge]([Br])([Br])[Br]) in P2_1/c, COD 8102926", "note": "A second DFT program, our DFT code, repeated 44 early crystals' static energies on the same structures. It differed by a mean 1.5% in r²SCAN+rVV10, but was always lower in rev-vdW-DF2: by 4 to 7% for compounds with carbon, and by up to 18% for halides.", "rev-vdW-DF2": 278.0, "r²SCAN-D4": 230.0, "r²SCAN+rVV10": 267.0, "PBE0-D4": 310.0}, {"member": "GeBr4 ([Br][Ge]([Br])([Br])[Br]) in Pa-3, COD 8102925", "note": "A second DFT program, our DFT code, repeated 44 early crystals' static energies on the same structures. It differed by a mean 1.5% in r²SCAN+rVV10, but was always lower in rev-vdW-DF2: by 4 to 7% for compounds with carbon, and by up to 18% for halides.", "rev-vdW-DF2": 281.0, "r²SCAN-D4": 232.0, "r²SCAN+rVV10": 269.0, "PBE0-D4": 310.0}], "agreement": {"margin": 5.0, "all methods": {"on_each_member's_sign": {"agree": 2, "disagree": 0}, "on_each_pair's_order": {"agree": 0, "disagree": 0, "too_close_to_tell": 1}}, "r²SCAN-D4 against rev-vdW-DF2": {"on_each_member's_sign": {"agree": 2, "disagree": 0}, "on_each_pair's_order": {"agree": 0, "disagree": 0, "too_close_to_tell": 1}, "mean_difference": -48.5, "mean_absolute_difference_as_percent_of_the_mean_size": 17.4, "mean_absolute_difference_in_changes_between_members_as_percent_of_their_mean_size": null}, "r²SCAN+rVV10 against rev-vdW-DF2": {"on_each_member's_sign": {"agree": 2, "disagree": 0}, "on_each_pair's_order": {"agree": 0, "disagree": 0, "too_close_to_tell": 1}, "mean_difference": -11.5, "mean_absolute_difference_as_percent_of_the_mean_size": 4.1, "mean_absolute_difference_in_changes_between_members_as_percent_of_their_mean_size": null}, "PBE0-D4 against rev-vdW-DF2": {"on_each_member's_sign": {"agree": 2, "disagree": 0}, "on_each_pair's_order": {"agree": 0, "disagree": 0, "too_close_to_tell": 1}, "mean_difference": 30.5, "mean_absolute_difference_as_percent_of_the_mean_size": 10.9, "mean_absolute_difference_in_changes_between_members_as_percent_of_their_mean_size": null}}}]}